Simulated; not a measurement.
{"what": "Modifying a surface, as before an etch: added H, on a rearranged form of bare β-Si₃N₄(0001)", "coverage": "4 H atoms in the cell, which is 2.7 per nm², or 4/3 for each (1×1) cell of the unreconstructed face", "series": "The coverage changes, through 4, 6, 8, 14, 18 and 28 in the cell.", "method": "Plane-wave PAW DFT in our DFT code, with a smooth cutoff centred on 570 eV, a Γ-centred 2×2 mesh, a dipole correction, and Gaussian smearing of 0.02 eV, extrapolated to zero. Slabs and gases were relaxed in r²SCAN+rVV10. RPBE, rev-vdW-DF2 and HSE06 are single points on the r²SCAN+rVV10 structures and lattice, and of those only rev-vdW-DF2 has dispersion. The cell keeps the untreated lattice, so a modified layer can be strained. Energies have no zero-point, thermal or spin–orbit terms, and none is a barrier. Each slab's energy had a search for lower electronic states, spin-polarised ones included (a lighter one in HSE06). Each gas is the lowest of a few shapes, in each functional's own lowest spin, which needn't be the measured ground state.", "starting_surface": "H₁₈N₆₀Si₄₅, over 149.9 Å². The slab was cut from the bulk crystal, with five atomic planes. Its lowest layers are held at the bulk's places, and their cut bonds are capped with H. Its top was annealed with the learned potential PET-MAD-S 1.6, and r²SCAN+rVV10 then chose among several forms. This is the cleaved face, whose threefold Si and twofold N atoms have states in the gap. The crystal's own narrow channels run straight through the slab, to its held back. All that, and any count in its name, describes the surface as it was first made. A further search with nothing added, on learned potentials and then in DFT, found a rearranged form, which is the start here. Its energy against the first, in eV a cell, is -1.51 in r²SCAN+rVV10, -1.93 in RPBE and -1.71 in rev-vdW-DF2. Back bonds broken: 3 Si–N. New ones: 9 Si–N. Pairs of tetrahedra that share an edge, which may be unusually reactive: 9, against 0 at first. Atoms other than H, N, O, S and halogens that lie over 1.2 Å from the first places that they best match: 3 Si (up to 2.2 Å). A real surface needn't have this form.", "search": "Basin hopping with short anneals, on the learned potentials PET-MAD-XS and PET-MAD-S (1.6), which have no spin, tried 4,399 structures, with the added atoms on the surface, in its bonds and beneath it. The lowest from a search that began on the surface as it was first made was a start and a candidate too. The surface's own atoms could move, but none was added or lost. A structure didn't count if a molecule had come off (but for a hydride that hydrogen bonds hold), if two like added atoms had bonded, if one lay among the held atoms, or if it stood over 6 Å above the starting top. DFT calculated 13 of them and relaxed 2, with PET-MAD-S choosing the optimiser's steps. The lowest in this cell needn't be the real surface's form, nor one that it can reach.", "known_errors": "This surface's values haven't been checked against measurements. On elemental metals, r²SCAN+rVV10 overbound 14 measured adatoms by a mean 12% of their bonds (0.41 eV), and RPBE erred by 5%. Against nine measured enthalpies of reactions among main-group gases, the bare electronic energies were off by a mean 2% (0.16 eV) in r²SCAN+rVV10, 8% in RPBE, 5% in rev-vdW-DF2 and 2% in HSE06. Against four of tungsten's fluorides, which also lack spin–orbit coupling, r²SCAN+rVV10 overbound by a mean 7% (0.9 eV). Removal energies haven't been checked against measurements, and aren't etch rates. They can jump by several eV between coverages, with how well the hole heals. Of about 1,600 whose remaining atoms another calculation also reached, a fifth were over 10% lower with the rest in its lowest known form. RPBE's removal energies can be far below the others'. In one test each on Si, TiN and HfO₂, relaxing the slabs in RPBE at its own volume raised them by 1, 5 and 19% (up to 0.65 eV), which closed under a fifth of that difference. A second search, twice as hard and from another seed, ended over 0.05 eV a cell above or below the first in 3 of 78 plain overlayers, and in 33 of 76 rebuilt layers. Those 33 differed by a median 3% of the mean reaction energy (0.04 eV), and four by over 10%. On the same structures and one k-point, VASP differed from our DFT code by a mean 0.7% in both 173 reaction energies (0.01 eV) and 100 removal energies (0.03 eV).", "lowest_structure_in_r²SCAN+rVV10": "The added atoms lie on the surface, and break none of its back bonds.", "reaction_energies_eV (negative is downhill)": [{"reaction": "1/2 H₂(g) → H(surface)", "mean_from_the_starting_surface": {"r²SCAN+rVV10": -1.43, "RPBE": -1.23, "rev-vdW-DF2": -1.33, "HSE06": -1.45}, "methods_on_its_sign": "they agree"}, {"reaction": "H(g) → H(surface)", "mean_from_the_starting_surface": {"r²SCAN+rVV10": -3.76, "RPBE": -3.52, "rev-vdW-DF2": -3.76, "HSE06": -3.71}, "methods_on_its_sign": "they agree"}], "taking_off_an_atom": {"about": "The energy to take one atom of the surface into the gas, alone or with ligands from within 5 Å. PET-MAD-S ranked up to 12 unlike atoms that have enough within that reach, mostly with only their own and the nearest others, and DFT relaxed what the easiest of those left behind. That had no further search, so each value is an upper bound on its reaction's energy in this cell. A lone atom was taken from a modified site. Bonds and moves are net changes, since a like atom can drop into the hole. Only these products were tried.", "from_this_surface": [{"leaves_as": "NH₃(g)", "its_unpaired_electrons_in_r²SCAN+rVV10": 0, "energy_eV": {"r²SCAN+rVV10": 6.82, "RPBE": 5.65, "rev-vdW-DF2": 6.24, "HSE06": 6.73}, "methods_on_the_sign": "they agree", "bonds_cut": {"Si–N": 3, "Si–H": 1, "N–H": 2}, "its_ligands": "It had none of its 3 ligands, and took 3 from other atoms.", "atoms_tried": 4, "largest_move_of_the_rest_Å": 0.62}]}, "the_modified_layer": {"about": "All in r²SCAN+rVV10, as means over each group. For the surface's own atoms, two numbers are the values before and after the modification. Bonds are judged by distance. A back bond joins two of the starting surface's atoms, other than H and terminal groups, and counts as broken once it's 25% longer or another atom has gone into it. ICOHP (more negative for a stronger covalent bond, and not a bond energy) and the bond order ICOBI come from our DFT code's own, still provisional projection, and compare only between bonds of the same elements. Bader's charges are left out where their basins are in doubt. Löwdin's depend on the projection, and show only trends.", "added_atoms": [{"atoms": "2 H, bonded to 1 Si", "height_over_those_Å": 1.12, "Bader_charge_e": -0.7, "Löwdin_charge_e": -0.1, "H–Si": {"length_Å": 1.472, "ICOHP_eV": -6.55, "ICOBI": 0.89}}, {"atoms": "2 H, bonded to 1 N", "height_over_those_Å": 0.79, "Bader_charge_e": 0.4, "Löwdin_charge_e": 0.34, "H–N": {"length_Å": 1.014, "ICOHP_eV": -8.66, "ICOBI": 0.86}}], "lowest_and_highest_added_atom_over_the_starting_top_Å": [0.73, 0.8], "mean_distance_to_the_nearest_like_added_atom_Å": {"H": 2.51}, "the_surface's_atoms": [{"atoms": "2 N, bonded to 1 H of the added atoms", "rise_Å": 0.01, "Bader_charge_e": [-2.25, -1.97], "change_of_Löwdin_charge_e": 0.04, "back_bonds_an_atom": {"before": 2.0, "kept": 2.0}, "kept_back_bonds": {"to": "Si", "length_Å": [1.652, 1.755], "ICOHP_eV": [-10.5, -8.22], "ICOBI": [1.222, 0.878]}}, {"atoms": "2 Si, bonded to 1 H of the added atoms", "rise_Å": 0.25, "Bader_charge_e": [3.05, 3.09], "change_of_Löwdin_charge_e": -0.2, "back_bonds_an_atom": {"before": 3.0, "kept": 3.0}, "kept_back_bonds": {"to": "N", "length_Å": [1.696, 1.775], "ICOHP_eV": [-9.23, -7.47], "ICOBI": [1.03, 0.8]}}], "broken_back_bonds_in_the_cell": 0}, "levels_eV": {"about": "The edges are the highest filled and lowest empty levels on the mesh, from the vacuum over the top face. The whole slab's are often states of its untreated back, so the upper half's take only levels with a third or more of their weight above about the starting slab's middle, and can jump by 1 eV or more as a level crosses that share. They are a thin slab's, which may be surface states, and aren't the bulk's ionisation energy or electron affinity.", "edges": {"r²SCAN+rVV10": {"before": {"whole_slab": [-6.38, -3.11], "upper_half": [-6.38, -3.11]}, "after": {"whole_slab": [-5.78, -2.55], "upper_half": [-5.78, -2.55]}}, "HSE06": {"before": {"whole_slab": [-6.97, -2.82], "upper_half": [-6.97, -2.82]}, "after": {"whole_slab": [-6.37, -2.27], "upper_half": [-6.37, -2.27]}}}, "rise_of_the_vacuum_level_over_the_held_atoms'_potential": {"r²SCAN+rVV10": -0.66, "RPBE": -0.64, "rev-vdW-DF2": -0.66, "HSE06": -0.67}}, "other_structures": {"others_that_r²SCAN+rVV10_relaxed_to_within_0.01_to_0.2_eV_a_cell": 0}, "structure": {"about": "Relaxed in r²SCAN+rVV10, in Cartesian Å, and without its 60 deepest atoms.", "cell": [[13.158, 0.0, 0.0], [-6.579, 11.395, 0.0], [0.0, 0.0, 27.0]], "added": ["H 2.72 11.28 10.29", "H -3.86 7.47 10.29", "H 7.07 1.03 10.22", "H 7.07 8.63 10.22"], "others": ["N -3.70 8.10 9.50", "N 9.46 0.50 9.50", "N 2.84 4.27 9.50", "Si 7.95 1.38 9.10", "Si 7.96 8.98 9.10", "N 5.92 5.50 9.03", "N -0.64 9.30 9.02", "N -0.65 1.71 9.02", "N 1.76 6.88 8.96", "N 8.33 3.07 8.96", "N -4.82 10.66 8.96", "Si 4.41 4.40 8.88", "Si -2.11 8.21 8.85", "Si 11.05 0.61 8.85", "Si 1.67 5.19 8.83", "N -1.06 6.85 8.73", "N 5.52 10.65 8.71", "N 5.51 3.06 8.71", "Si 7.00 4.19 8.60", "Si 0.45 0.40 8.60", "Si 0.43 8.00 8.59", "N -2.17 4.00 7.80", "N 4.40 0.20 7.80", "N 4.41 7.80 7.79", "Si -1.26 5.51 7.64", "Si 5.32 1.72 7.63", "N 0.42 4.92 7.63", "Si 5.33 9.31 7.62", "N 6.97 1.12 7.60", "N 6.98 8.73 7.60", "Si 9.26 3.64 7.58", "Si -3.90 11.23 7.58", "Si 2.70 7.47 7.57", "Si 5.38 6.33 7.56", "Si -1.21 2.54 7.55", "Si -1.21 10.15 7.55", "N 8.20 5.01 7.52", "N 1.63 8.81 7.51", "N 1.62 1.20 7.51", "N -2.42 8.92 7.33", "N 10.73 1.32 7.33", "N 4.18 5.11 7.32", "N -1.84 6.25 6.15", "N 4.72 10.05 6.14", "N 4.72 2.45 6.14", "Si 8.02 5.97 6.12", "Si 1.45 2.17 6.12", "Si 1.45 9.78 6.11", "N -0.25 2.49 6.10", "N -0.25 10.07 6.10", "N 6.33 6.28 6.10", "N 2.19 6.57 6.10", "N 8.78 2.77 6.10", "N -4.38 10.36 6.09", "Si 7.80 1.32 6.09", "N 8.81 7.50 6.09", "N 2.23 3.71 6.09", "N 2.22 11.31 6.09", "Si 7.81 8.91 6.09", "Si 3.92 4.00 6.07", "Si -2.67 7.81 6.07", "Si 1.23 5.11 6.06", "Si 10.48 0.21 6.06"]}, "run_times": ["r²SCAN+rVV10 relaxation of the starting surface in our DFT code, with other functionals' single points, 2 runs (123 atoms): 472 to 1,099 s each on 16 vCPUs (AMD EPYC, Intel Xeon).", "r²SCAN+rVV10 relaxations of a gas in our DFT code, with other functionals' single points, 3 runs (1 to 4 atoms): 29 to 164 s each on 8 vCPUs (AMD EPYC).", "relaxations with the treatment undone, on the learned potential PET-MAD-S (1.6): 34 s on 16 vCPUs (AMD EPYC).", "HSE06 single points in our DFT code, from r²SCAN+rVV10's states, 2 runs (123 to 127 atoms): 32 to 49 s each on one H100.", "basin hopping on the learned potentials PET-MAD-XS and PET-MAD-S (1.6), 3 runs (127 atoms): 1,598 to 2,165 s each on 16 vCPUs (AMD EPYC).", "r²SCAN+rVV10 relaxations of a coverage's candidates in our DFT code, with other functionals' single points (127 atoms): 1,638 s on 16 vCPUs (Intel Xeon).", "r²SCAN+rVV10 relaxations of the surfaces that products leave behind, in our DFT code, with other functionals' single points (123 atoms): 1,673 s on 16 vCPUs (Intel Xeon)."]}